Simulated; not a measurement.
{"subject": "Diffusion of one Nb adatom on bare CoSi₂(111), ending in a Si–Co–Si trilayer", "series": ["Adatoms on bare CoSi₂(111), ending in a Si–Co–Si trilayer, in which the adatom changes", "Nb adatoms on bare faces of compounds and semiconductors, in which the substrate changes"], "substrate": "The cell has Co₂₇Si₅₄ and one adatom, in 11.26 × 11.26 Å at 120°, and is 23.1 Å high. The slab was cut from the bulk crystal, with 3 Si–Co–Si trilayers. The lowest is held at the bulk's places. Its lattice constants are r²SCAN+rVV10's. The clean slab was relaxed in each semilocal method, also from one random shake, which found nothing lower by over 0.02 eV.", "method": {"r²SCAN+rVV10": "Plane-wave PAW in the DFT code, with a cutoff of 510 eV (the middle of a smooth one), 3 × 3 k-points centred on Γ, Gaussian smearing of 0.15 eV extrapolated to zero, and a dipole correction. Spin is collinear, with a free moment. Each site and saddle is converged to 0.03 eV/Å on DFT's own forces, and each saddle's DFT curvature along its path is negative or nearly zero, unless a doubt says otherwise. Forces had an SCF tolerance of 1e-6 eV an atom, which is looser than the default. Each energy had the default, and the program's search for lower electronic states.", "rev-vdW-DF2": "Converged in the same way in the same cell, with a cutoff of 420 eV. Its points began at r²SCAN+rVV10's, and it had no search of its own for other sites or paths.", "RPBE": "Converged in the same way in the same cell, with a cutoff of 420 eV. Its points began at r²SCAN+rVV10's, and it had no search of its own for other sites or paths.", "search": "The learned potential PET-OMat-S v1.0.0, corrected to this case's 15 r²SCAN+rVV10 points, proposed the structures. From 7 unlike places it found 2 sites and traced 2 paths between sites. Exchange with the surface's atoms isn't covered. Every energy here is DFT's, but which sites a saddle joins, and the stability of each point in other directions, rest on that corrected potential.", "left_out": "The energies have no zero-point or thermal part, and no spin–orbit coupling. The cell is neutral, and the surface has no defects but those named."}, "known_errors": ["Against 87 measured barriers on flat faces, mostly of metals, r²SCAN+rVV10's median error is 26% (0.08 eV), more often too high than too low, which misses our mark of 20%. Between cases that share an adatom or a substrate and differ by over 0.1 eV, it has the right order in 169 of 186 pairs, with a mean error of 47% of the mean difference. The measurements have errors too, and those of different laboratories sometimes differ severalfold. Only 9 of them aren't on metals (Ge(001), Si(001), TiO2(110), graphene), and there the median error is 31% (0.09 eV), or 26% in PBEsol.", "Against 26 measured adsorption energies of metal atoms, nearly all on metals, r²SCAN+rVV10's median error is 26% (0.53 eV; always guessing the measured median gives 15%), and it binds too strongly in 21. That misses our mark of 10%.", "A harder search from other starts, begun on another potential, was made for 19 random cases of this sort (4 slower ones, on the less symmetric faces above all, had not ended, and may do worse). It changed 1 of 18 barriers by over 0.03 eV (+0.12 eV), and 3 more had a value in only one of the searches. Rearranged structures are only met by chance, and it met one over 0.1 eV below the usual search's lowest in 4 of those cases. In one its lowest site was 0.1 eV (3%) lower.", "Thicker or wider slabs of this sort weren't tried with an adatom."], "meanings": "An adsorption energy is from the clean slab and the free atom, and is negative where the atom binds. A barrier for hopping is the highest saddle on the lowest route that was found from the adatom's lowest site to a copy of it, less that site's energy. A structure counts as rearranged, and not as a site, if an atom of the slab has left its place, or if the adatom lies over 2 Å below where it would touch the slab from above (by covalent radii).", "energies_eV": {"barrier for hopping, in the easiest direction": {"r²SCAN+rVV10": 2.324, "rev-vdW-DF2": 2.104, "RPBE": 2.174}, "adsorption energy": {"r²SCAN+rVV10": -7.54, "rev-vdW-DF2": -7.623, "RPBE": -6.835}}, "agreement_between_methods": ["The barrier for hopping spans 0.220 eV among these 3 methods, or 10% of their mean size.", "The adsorption energy spans 0.788 eV among these 3 methods, or 11% of their mean size.", "They agree on the sign of each energy that more than one of them gives."], "rates_per_second": {"about": "At 25, 100, 250 and 400 °C, for crossing one copy of that saddle from the site that its barrier counts from, by transition-state theory with no tunnelling or recrossing. Every method takes r²SCAN+rVV10's prefactors, which treat the adatom alone, on a held slab, as a quantum harmonic oscillator. The prefactors haven't been checked against measurements, and an error of 0.1 eV in a barrier changes a rate 49-fold at 25 °C and 5.6-fold at 400 °C.", "hopping, in the easiest direction": {"prefactor": "7.0e12, 6.9e12, 6.8e12, 6.8e12 (from vibrations of 5.9, 5.9 and 6.3 THz at the site, and 5.0 and 6.5 THz across the saddle)", "r²SCAN+rVV10": "3.7e-27, 2.8e-19, 2.8e-10, 2.7e-5", "rev-vdW-DF2": "1.9e-23, 2.7e-16, 3.7e-8, 1.2e-3", "RPBE": "1.3e-24, 3.0e-17, 7.8e-9, 3.6e-4", "fastest_over_slowest": "5.2e3, 9.4e2, 1.3e2, 44"}}, "routes_in_r²SCAN+rVV10": {"barrier for hopping, in the easiest direction": "Routes of this height span the whole plane. On the corrected potential one of them has 2 moves, of 2.2 and 2.2 Å, and advances by (1.9, -3.2) Å."}, "sites_and_saddles_in_r²SCAN+rVV10": {"lowest site": {"nearest_neighbours_A": "3 Si at 2.50, 1 Si at 2.51, 3 Co at 2.60", "height_over_the_clean_slab's_outermost_atom_A": 0.93, "most_displaced_atom_of_the_slab": "Si, by 0.28 Å", "adatom's_Bader_charge_e": 0.99, "adatom's_Hirshfeld_moment_muB": 0.0, "change_in_the_work_function_eV": -0.79, "atoms_around_the_adatom_A": "Nb 0.00 0.00 0.00; Si 2.06 1.19 -0.76; Si 0.00 -2.38 -0.76; Si -2.06 1.19 -0.76; Si 0.00 0.00 -2.51; Co 0.00 2.12 -1.50; Co -1.84 -1.06 -1.50; Co 1.84 -1.06 -1.50"}, "saddle of the hop": {"energy_over_the_lowest_site_eV": 2.324, "nearest_neighbours_A": "1 Co at 2.18", "height_over_the_clean_slab's_outermost_atom_A": 1.35, "most_displaced_atom_of_the_slab": "Si, by 0.17 Å", "adatom's_Bader_charge_e": 0.83, "adatom's_Hirshfeld_moment_muB": 0.77, "cell's_moment_muB": 0.46, "change_in_the_work_function_eV": -0.99, "adatom's_rough_share_of_the_motion_along_the_path": 0.84, "atoms_around_the_adatom_A": "Nb 0.00 0.00 0.00; Co 0.00 0.67 -2.07; Si 2.04 -0.45 -1.36; Si -2.04 -0.45 -1.36; Si 0.00 2.81 -1.24; Si 0.00 -1.51 -2.86; Co 1.84 -2.59 -1.99; Co -1.84 -2.59 -1.99; Si 1.88 1.75 -2.84; Si -1.88 1.75 -2.84; Si 0.00 -3.74 -1.35"}, "other site 1": {"energy_over_the_lowest_site_eV": 2.104, "nearest_neighbours_A": "1 Co at 2.16", "height_over_the_clean_slab's_outermost_atom_A": 1.34, "most_displaced_atom_of_the_slab": "Si, by 0.20 Å", "adatom's_Bader_charge_e": 0.87, "adatom's_Hirshfeld_moment_muB": 0.0, "change_in_the_work_function_eV": -1.04, "atoms_around_the_adatom_A": "Nb 0.00 0.00 0.00; Co 0.00 0.00 -2.16; Si 0.00 2.23 -1.29; Si 1.93 -1.12 -1.29; Si -1.93 -1.12 -1.29; Si 1.88 1.09 -2.83; Si -1.89 1.09 -2.83; Si 0.00 -2.18 -2.83"}}, "clean_surface": {"work_function_eV": {"r²SCAN+rVV10": 5.36, "rev-vdW-DF2": 5.28, "RPBE": 5.04}}, "free_atom": {"moment_muB": {"r²SCAN+rVV10": 5.0, "rev-vdW-DF2": 5.0, "RPBE": 5.0}, "has_fractional_occupations_in": ["rev-vdW-DF2"]}, "run_times": ["r²SCAN+rVV10 relaxation of a clean slab (81 atoms): 831 s on 16 vCPUs (AMD EPYC).", "search for sites and paths on the learned potential PET-OMat-S v1.0.0 (82 atoms): 66 s on 8 vCPUs (Intel Xeon).", "r²SCAN+rVV10 single points that steer the search in the DFT code, 3 runs (82 atoms): 14 to 22 s each on one H100.", "search for sites and paths on the learned potential PET-OMat-S v1.0.0, corrected to the DFT points so far, 3 runs (82 atoms): 77 to 166 s each on 8 vCPUs (AMD EPYC, Intel Xeon).", "r²SCAN+rVV10 points that settle a minimum, and its search for lower states, in the DFT code, 2 runs (82 atoms): 45 to 48 s each on one H100.", "r²SCAN+rVV10 points that settle a saddle, and its search for lower states, in the DFT code (82 atoms): 45 s on one H100.", "r²SCAN+rVV10 single point of a clean slab, with the search for lower states, in the DFT code (81 atoms): 349 s on 16 vCPUs (AMD EPYC).", "r²SCAN+rVV10 states of a free atom in the DFT code (1 atoms): 89 s on 8 vCPUs (AMD EPYC).", "r²SCAN+rVV10 single points for the adatom's vibrations in the DFT code, 2 runs (82 atoms): 27 to 39 s each on one H100.", "rev-vdW-DF2 relaxation of a clean slab, 2 runs (81 atoms): 42 to 301 s each on 16 vCPUs (AMD EPYC).", "rev-vdW-DF2 single point of a clean slab, with the search for lower states, in the DFT code (81 atoms): 312 s on 16 vCPUs (AMD EPYC).", "rev-vdW-DF2 states of a free atom in the DFT code (1 atoms): 267 s on 8 vCPUs (AMD EPYC).", "rev-vdW-DF2 points that settle a minimum, and its search for lower states, in the DFT code (82 atoms): 33 s on one H100.", "rev-vdW-DF2 points that settle a saddle, and its search for lower states, in the DFT code (82 atoms): 40 s on one H100.", "RPBE relaxation of a clean slab, 2 runs (81 atoms): 31 to 265 s each on 16 vCPUs (AMD EPYC, Intel Xeon).", "RPBE single point of a clean slab, with the search for lower states, in the DFT code (81 atoms): 216 s on 16 vCPUs (AMD EPYC).", "RPBE states of a free atom in the DFT code (1 atoms): 17 s on 8 vCPUs (AMD EPYC).", "RPBE points that settle a minimum, and its search for lower states, in the DFT code (82 atoms): 30 s on one H100.", "RPBE points that settle a saddle, and its search for lower states, in the DFT code (82 atoms): 50 s on one H100."]}